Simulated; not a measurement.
{"series": "Ions by the loss of X from W(O)X4, in the gas", "what_changes": "the ligand X", "about": "These values are gathered from the members' own records, and the series may have further members that aren't given here. A pair of members is compared in the methods that have both. The methods disagree on it if two put it in opposite orders, each by more than any stated margin, and it's otherwise too close to tell if one is within that margin. Signs are counted likewise. A percentage is null where the mean size is within the margin. Agreement between methods doesn't show that they're right.", "quantities": [{"quantity": "the threshold at 0 K of dissociative attachment, with the electron on what is lost, in eV", "methods_and_checks": ["A threshold is the least energy that an electron has to bring for the parts at rest, with no barrier or resonance calculated, and a negative one means that the step gives out energy. Single points in PySCF, in a triple-zeta basis with diffuse functions (quadruple zeta for CCSD(T)), on ωB97X-D3(BJ) structures, with a shared spin–orbit shift and, unless the value is vertical, zero-point energy. A member may never have been made. Each ion has the lowest form that any start reached. Other isomers weren't searched for, and may lie lower. Thresholds of attachment aren't checked against measurements."], "members": [{"member": "e⁻ + W(O)Et4 → W(O)Et3 + C2H5⁻ (X = Et)", "ωB97M-V": 1.99, "PBE0-D3(BJ)": 2.11, "r²SCAN-D4": 2.15, "B2GP-PLYP-D3(BJ)": 2.26}, {"member": "e⁻ + WOF4 → WOF3 + F⁻ (X = F)", "ωB97M-V": 2.13, "PBE0-D3(BJ)": 2.23, "r²SCAN-D4": 2.46, "B2GP-PLYP-D3(BJ)": 2.24, "CCSD(T)": 2.2}, {"member": "e⁻ + WOCl4 → WOCl3 + Cl⁻ (X = Cl)", "ωB97M-V": -0.83, "PBE0-D3(BJ)": -0.58, "r²SCAN-D4": -0.42, "B2GP-PLYP-D3(BJ)": -0.48, "CCSD(T)": -0.65}, {"member": "e⁻ + WOBr4 → WOBr3 + Br⁻ (X = Br)", "ωB97M-V": -1.37, "PBE0-D3(BJ)": -1.08, "r²SCAN-D4": -0.96, "B2GP-PLYP-D3(BJ)": -0.91, "CCSD(T)": -1.2}], "agreement": {"margin": 0.05, "all methods": {"on_each_member's_sign": {"agree": 4, "disagree": 0}, "on_each_pair's_order": {"agree": 5, "disagree": 0, "too_close_to_tell": 1}}, "PBE0-D3(BJ) against ωB97M-V": {"on_each_member's_sign": {"agree": 4, "disagree": 0}, "on_each_pair's_order": {"agree": 6, "disagree": 0}, "mean_difference": 0.19, "mean_absolute_difference_as_percent_of_the_mean_size": 12.0, "mean_absolute_difference_in_changes_between_members_as_percent_of_their_mean_size": 5.3}, "r²SCAN-D4 against ωB97M-V": {"on_each_member's_sign": {"agree": 4, "disagree": 0}, "on_each_pair's_order": {"agree": 6, "disagree": 0}, "mean_difference": 0.328, "mean_absolute_difference_as_percent_of_the_mean_size": 20.7, "mean_absolute_difference_in_changes_between_members_as_percent_of_their_mean_size": 6.2}, "B2GP-PLYP-D3(BJ) against ωB97M-V": {"on_each_member's_sign": {"agree": 4, "disagree": 0}, "on_each_pair's_order": {"agree": 5, "disagree": 0, "too_close_to_tell": 1}, "mean_difference": 0.298, "mean_absolute_difference_as_percent_of_the_mean_size": 18.8, "mean_absolute_difference_in_changes_between_members_as_percent_of_their_mean_size": 8.5}, "CCSD(T) against ωB97M-V": {"on_each_member's_sign": {"agree": 3, "disagree": 0}, "on_each_pair's_order": {"agree": 3, "disagree": 0}, "mean_difference": 0.14, "mean_absolute_difference_as_percent_of_the_mean_size": 9.7, "mean_absolute_difference_in_changes_between_members_as_percent_of_their_mean_size": 3.1}}}, {"quantity": "the threshold at 0 K of dissociative ionisation, in eV", "methods_and_checks": ["A threshold is the least energy that an electron has to bring for the parts at rest, with no barrier or resonance calculated, and a negative one means that the step gives out energy. Single points in PySCF, in a triple-zeta basis with diffuse functions (quadruple zeta for CCSD(T)), on ωB97X-D3(BJ) structures, with a shared spin–orbit shift and, unless the value is vertical, zero-point energy. A member may never have been made. Each ion has the lowest form that any start reached. Other isomers weren't searched for, and may lie lower. The check that follows covers only the members that are marked as within it. On 16 measured thresholds of dissociative ionisation (of halomethanes, three hydrides and three carbonyls), ωB97M-V is off by a mean of 0.25 eV (2.1%), which passes the limit of 3% that was set beforehand, as do its trends."], "members": [{"member": "e⁻ + W(O)Et4 → W(O)Et3⁺ + C2H5 + 2 e⁻ (X = Et)", "ωB97M-V": 8.05, "PBE0-D3(BJ)": 7.85, "r²SCAN-D4": 7.71, "B2GP-PLYP-D3(BJ)": 7.97}, {"member": "e⁻ + WOCl4 → WOCl3⁺ + Cl + 2 e⁻ (X = Cl)", "ωB97M-V": 10.92, "PBE0-D3(BJ)": 10.93, "r²SCAN-D4": 10.96, "B2GP-PLYP-D3(BJ)": 10.87, "CCSD(T)": 10.87}, {"member": "e⁻ + WOBr4 → WOBr3⁺ + Br + 2 e⁻ (X = Br)", "ωB97M-V": 9.82, "PBE0-D3(BJ)": 9.91, "r²SCAN-D4": 9.93, "B2GP-PLYP-D3(BJ)": 9.86, "CCSD(T)": 9.81}], "agreement": {"margin": 0.05, "all methods": {"on_each_member's_sign": {"agree": 3, "disagree": 0}, "on_each_pair's_order": {"agree": 3, "disagree": 0}}, "PBE0-D3(BJ) against ωB97M-V": {"on_each_member's_sign": {"agree": 3, "disagree": 0}, "on_each_pair's_order": {"agree": 3, "disagree": 0}, "mean_difference": -0.0333, "mean_absolute_difference_as_percent_of_the_mean_size": 1.0, "mean_absolute_difference_in_changes_between_members_as_percent_of_their_mean_size": 10.1}, "r²SCAN-D4 against ωB97M-V": {"on_each_member's_sign": {"agree": 3, "disagree": 0}, "on_each_pair's_order": {"agree": 3, "disagree": 0}, "mean_difference": -0.0633, "mean_absolute_difference_as_percent_of_the_mean_size": 1.7, "mean_absolute_difference_in_changes_between_members_as_percent_of_their_mean_size": 15.7}, "B2GP-PLYP-D3(BJ) against ωB97M-V": {"on_each_member's_sign": {"agree": 3, "disagree": 0}, "on_each_pair's_order": {"agree": 3, "disagree": 0}, "mean_difference": -0.03, "mean_absolute_difference_as_percent_of_the_mean_size": 0.6, "mean_absolute_difference_in_changes_between_members_as_percent_of_their_mean_size": 4.2}, "CCSD(T) against ωB97M-V": {"on_each_member's_sign": {"agree": 2, "disagree": 0}, "on_each_pair's_order": {"agree": 1, "disagree": 0}, "mean_difference": -0.03, "mean_absolute_difference_as_percent_of_the_mean_size": 0.3, "mean_absolute_difference_in_changes_between_members_as_percent_of_their_mean_size": 3.6}}}, {"quantity": "the threshold at 0 K of dissociative attachment, with the electron on what remains, in eV", "methods_and_checks": ["A threshold is the least energy that an electron has to bring for the parts at rest, with no barrier or resonance calculated, and a negative one means that the step gives out energy. Single points in PySCF, in a triple-zeta basis with diffuse functions (quadruple zeta for CCSD(T)), on ωB97X-D3(BJ) structures, with a shared spin–orbit shift and, unless the value is vertical, zero-point energy. A member may never have been made. Each ion has the lowest form that any start reached. Other isomers weren't searched for, and may lie lower. Thresholds of attachment aren't checked against measurements."], "members": [{"member": "e⁻ + W(O)Et4 → W(O)Et3⁻ + C2H5 (X = Et)", "ωB97M-V": 0.83, "PBE0-D3(BJ)": 0.92, "r²SCAN-D4": 0.95, "B2GP-PLYP-D3(BJ)": 1.2}, {"member": "e⁻ + WOCl4 → WOCl3⁻ + Cl (X = Cl)", "ωB97M-V": 0.23, "PBE0-D3(BJ)": 0.58, "r²SCAN-D4": 0.93, "B2GP-PLYP-D3(BJ)": 0.76, "CCSD(T)": 0.45}, {"member": "e⁻ + WOBr4 → WOBr3⁻ + Br (X = Br)", "note": "CCSD(T) is unsure, since its triples move it by 0.62 eV for this value.", "ωB97M-V": -0.84, "PBE0-D3(BJ)": -0.31, "r²SCAN-D4": 0.06, "B2GP-PLYP-D3(BJ)": -0.04, "CCSD(T)": -0.49}], "agreement": {"margin": 0.05, "all methods": {"on_each_member's_sign": {"agree": 2, "disagree": 1}, "on_each_pair's_order": {"agree": 2, "disagree": 0, "too_close_to_tell": 1}}, "PBE0-D3(BJ) against ωB97M-V": {"on_each_member's_sign": {"agree": 3, "disagree": 0}, "on_each_pair's_order": {"agree": 3, "disagree": 0}, "mean_difference": 0.323, "mean_absolute_difference_as_percent_of_the_mean_size": 51.1, "mean_absolute_difference_in_changes_between_members_as_percent_of_their_mean_size": 26.3}, "r²SCAN-D4 against ωB97M-V": {"on_each_member's_sign": {"agree": 2, "disagree": 1}, "on_each_pair's_order": {"agree": 2, "disagree": 0, "too_close_to_tell": 1}, "mean_difference": 0.573, "mean_absolute_difference_as_percent_of_the_mean_size": 90.5, "mean_absolute_difference_in_changes_between_members_as_percent_of_their_mean_size": 46.7}, "B2GP-PLYP-D3(BJ) against ωB97M-V": {"on_each_member's_sign": {"agree": 2, "disagree": 0, "too_close_to_tell": 1}, "on_each_pair's_order": {"agree": 3, "disagree": 0}, "mean_difference": 0.567, "mean_absolute_difference_as_percent_of_the_mean_size": 89.5, "mean_absolute_difference_in_changes_between_members_as_percent_of_their_mean_size": 25.7}, "CCSD(T) against ωB97M-V": {"on_each_member's_sign": {"agree": 2, "disagree": 0}, "on_each_pair's_order": {"agree": 1, "disagree": 0}, "mean_difference": 0.285, "mean_absolute_difference_as_percent_of_the_mean_size": 53.3, "mean_absolute_difference_in_changes_between_members_as_percent_of_their_mean_size": 12.1}}}]}